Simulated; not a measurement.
{"formula": "PaGeV2O8", "space_group": "Cmm2", "property": "magnetic ordering temperature, exchange couplings and magnons", "method": {"name": "r²SCAN+U (U = 1 eV on V) fit to collinear orders' energies, with a classical Monte Carlo", "program": "The DFT code and UppASD 6.0.2", "known_error": "On oxides and fluorides with a U it was mostly too low, and came within a quarter of the measured ordering temperature for 7 of 9 in our first test but only 1 of 11 in a second, where it gave 0.1 to 2 times the measured one, and it was far too high for a ferromagnetic iodide."}, "notes": ["These values belong to the calculated collinear order, which may well not be the real one, and another order would have others.", "The couplings are from the energies of collinear orders, with the relaxed crystal held. 14 runs were made, in cells of up to 24 atoms. The k-meshes have 75 to 150 points.", "The model leaves out anisotropy, which can hold a collinear order against a small gain.", "The Curie–Weiss temperature is much rougher than an ordering temperature, and can have the wrong sign where couplings compete.", "A coupling's neighbours are the number of such pairs that an atom of its first site has, on average.", "With a U the couplings and magnons may still be too strong. Classical spins order too low, which can hide that in the temperature.", "An element's sites are numbered as they come in the structure.", "The values leave out spin–orbit coupling.", "The remaining notes are on the crystal's structure and ground state.", "Few compounds of Pa have been made, so a missing competing phase is likelier than usual.", "In our tests on oxides, the gap in r²SCAN with a U missed measured ones by 0.5 eV on average, and was about as often too wide as too narrow.", "r²SCAN+U can choose the wrong magnetic order, or give one to a crystal that really has none.", "With a U, an order of the d orbitals can distort a crystal far more than it really does."], "caution": "Some of these results are doubtful; see the notes after them.", "values": {"curie_temperature_K": null, "mean_field_temperature_K": null, "curie_weiss_temperature_K": -165, "model_keeps_the_order": false, "magnon_bandwidth_meV": null, "mean_spins_with_what_they_induce_μB": {"V1": 2.0, "V2": 1.0}, "chief_couplings": [{"pair": "V1–V2", "distance_Å": 2.87, "neighbours": 1, "spins": "opposed", "J_meV": -59.2}, {"pair": "V1–V2", "distance_Å": 3.53, "neighbours": 1, "spins": "opposed", "J_meV": 3.9}, {"pair": "V1–V2", "distance_Å": 5.39, "neighbours": 4, "spins": "opposed", "J_meV": 0.6}, {"pair": "V1–V2", "distance_Å": 5.77, "neighbours": 4, "spins": "opposed", "J_meV": 0.16}, {"pair": "V1–V1", "distance_Å": 4.57, "neighbours": 4, "spins": "parallel", "J_meV": -0.21}, {"pair": "V1–V1", "distance_Å": 6.4, "neighbours": 2, "spins": "parallel", "J_meV": -0.24}, {"pair": "V2–V2", "distance_Å": 4.57, "neighbours": 4, "spins": "parallel", "J_meV": 0.27}]}, "structure": {"cell": {"a": 6.407, "b": 6.51, "c": 6.4}, "sites": [["Pa", "2a", 0, 0, 0], ["Ge", "2a", 0, 0, 0.4992], ["V", "2b", 0, 0.5, 0.269], ["V", "2b", 0, 0.5, 0.7174], ["O", "4d", 0.1967, 0, 0.2828], ["O", "4d", 0.2052, 0, 0.7175], ["O", "4e", 0, 0.2959, 0.5058], ["O", "4e", 0, 0.3176, 0.9901]], "relaxed_in": "r²SCAN+U (U = 1 eV on V)", "starting_structure": "a calculated one from the Alexandria database"}, "ground_state": {"method": "r²SCAN+U", "program": "dft", "energy_above_hull_meV_per_atom": 107, "magnetic_order": "ferrimagnetic"}, "notes_on_the_results": {"notes": ["They are fitted to E = −Σ J e·e over pairs of unit vectors, so a positive J favours parallel spins. There are 7 couplings, out to 6.4 Å, which take in those of longer bonds. The fit has no separate term for 3 bonds within that reach, the shortest at 6.40 Å, so their couplings are either missing or taken in by others. The fit misses the energies by 0.04 meV per spin, where those energies span 65 meV per spin. One of the orders lies 6.4 meV per spin below the calculated order.", "All of one atom's couplings add up to: V1 +51.0, V2 +53.4 meV. In such a sum each counts as positive where it favours this order. In the model, parallel spins lie 52 meV per spin above this order, with the structure held.", "Cooled in UppASD, the model ends in another collinear order, 6.4 meV per spin below this order. That gain is 19.7% of the cooled state's energy. In that state the V1–V2 pairs at 3.53 Å that are opposed in this order have a mean cosine of +1.00, and the V1–V2 pairs at 5.39 Å that are opposed in this order have a mean cosine of +1.00.", "In a classical Monte Carlo (UppASD) the cooled state orders at 25 K, against 251 K in mean field. Since that state isn't the collinear order that was calculated, neither of its temperatures is given as a value. In a ferrimagnet the Curie–Weiss temperature describes only the susceptibility far above the transition, and says little about the transition itself.", "With the same couplings, quantum spins that all had one S would have mean-field and Curie–Weiss temperatures (S + 1)/S times as large as these classical ones. But the model's moments differ in size, and if the real spins do too, no such factor holds.", "The remaining notes are on the crystal's structure and ground state.", "The crystal's relaxation began in space group Cmmm with 12 atoms in the primitive cell, and didn't keep that symmetry.", "Against the structure on which the magnetic orders were first compared, the lowest one's relaxation strains the crystal by up to 2.0% and shifts atoms by up to 0.06 Å."]}, "run_times": {"this_property": ["r²SCAN+U single point, 2 runs (12 atoms, 150 k-points, spin-polarised): 74 to 78 s each on 4 vCPUs (Intel Xeon).", "r²SCAN+U single point, 12 runs (24 atoms, spin-polarised): from 11 s (75 k-points) to 62 s (96 k-points) on 16 vCPUs, summing to 7.9 min.", "UppASD, classical Heisenberg Monte Carlo temperature scan with the model's ground state (2 spins and 15 couplings per cell, supercells of some thousands of spins): 23 s on 16 vCPUs (Intel Xeon).", "Together these used 2.4 vCPU-hours."]}}